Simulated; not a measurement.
{"formula": "ZnP4", "space_group": "P4_12_12", "property": "Seebeck coefficient against doping and temperature", "of": {"carriers": "holes"}, "method": {"name": "Boltzmann equation at a constant relaxation time, on r²SCAN's bands with spin–orbit coupling", "program": "The DFT code and BoltzTraP2 26.3.1", "known_error": "In our only tests with gaps over 1 eV in r²SCAN, on three oxides and TiCoSb, whose gaps reach 2.2 eV, it fell short of all 14 measured coefficients, typically by a third. Our checks add no k-points between the lines that a note describes, so a value can occasionally be off by several times what they show, above all where many bands cross near an edge, as in a supercell."}, "notes": ["Each mass is that of one parabolic band with as many holes and the same conductivity or Seebeck coefficient. Those are of the holes alone, and count the undoped crystal's own among them.", "The values without an axis are for grains of all orientations side by side.", "While one sign of carrier conducts, the coefficient depends on how the relaxation time changes with energy, and not on its length. The second set of values has scattering in proportion to the density of states, which in doped crystals missed measurements by more, nearly always falling short, and sometimes had the wrong sign.", "Doping only moves the Fermi level in the static crystal's bands, which is crude at 10²¹ per cm³. Phonon drag and polarons are left out, and whether the crystal can be so doped or so heated isn't calculated.", "The remaining notes are on the crystal's structure and ground state.", "The gap in r²SCAN is typically 20 to 30% too narrow, by our tests."], "caution": "Some of these results are doubtful; see the notes after them.", "values": {"net_doping_per_cm3": [1e+18, 1e+19, 1e+20, 1e+21], "seebeck_coefficient_microvolt_per_K": {"300 K": [678, 480, 288, 115], "600 K": [756, 558, 361, 167], "900 K": [527, 586, 393, 195]}, "seebeck_coefficient_with_scattering_by_density_of_states_microvolt_per_K": {"300 K": [591, 394, 213, 109], "600 K": [726, 528, 334, 160], "900 K": [380, 572, 382, 192]}, "seebeck_coefficient_by_axis_microvolt_per_K": {"a": {"300 K": [671, 473, 281, 112], "600 K": [756, 558, 361, 171], "900 K": [466, 591, 398, 203]}, "c": {"300 K": [693, 495, 301, 121], "600 K": [757, 558, 360, 160], "900 K": [659, 579, 382, 180]}}, "conductivity_over_relaxation_time_1e18_per_ohm_m_s": {"300 K": [0.027, 0.27, 2.6, 22], "600 K": [0.022, 0.22, 2.2, 20], "900 K": [0.029, 0.2, 2.0, 19]}, "conductivity_over_relaxation_time_by_axis_1e18_per_ohm_m_s": {"a": {"300 K": [0.027, 0.27, 2.6, 21], "600 K": [0.021, 0.21, 2.1, 20], "900 K": [0.03, 0.2, 1.9, 19]}, "c": {"300 K": [0.027, 0.27, 2.7, 25], "600 K": [0.024, 0.24, 2.4, 22], "900 K": [0.028, 0.21, 2.1, 20]}}, "undoped_seebeck_coefficient_microvolt_per_K": {"600 K": 159, "900 K": 62}, "undoped_seebeck_coefficient_with_scattering_by_density_of_states_microvolt_per_K": {"600 K": -195, "900 K": -158}, "undoped_seebeck_coefficient_by_axis_microvolt_per_K": {"a": {"600 K": 3, "900 K": -56}, "c": {"600 K": 574, "900 K": 416}}, "undoped_conductivity_over_relaxation_time_1e18_per_ohm_m_s": {"600 K": 0.00031, "900 K": 0.021}, "undoped_conductivity_over_relaxation_time_by_axis_1e18_per_ohm_m_s": {"a": {"600 K": 0.00034, "900 K": 0.023}, "c": {"600 K": 0.00025, "900 K": 0.015}}, "undoped_carriers_of_each_sign_per_cm3": {"600 K": 7800000000000000.0, "900 K": 5.5e+17}, "fermi_level_below_the_valence_band_top_eV": {"300 K": [-0.13, -0.07, -0.01, 0.07], "600 K": [-0.33, -0.21, -0.09, 0.05], "900 K": [-0.53, -0.36, -0.18, 0.02]}, "conductivity_mass_in_electron_masses": {"300 K": [1.0, 1.0, 1.1, 1.3], "600 K": [1.3, 1.3, 1.3, 1.4], "900 K": [1.4, 1.4, 1.4, 1.5]}, "seebeck_mass_in_electron_masses": {"300 K": [4.2, 4.2, 4.3, 4.3], "600 K": [3.8, 3.8, 3.8, 3.6], "900 K": [3.3, 3.3, 3.3, 3.1]}, "highest_power_factor_over_relaxation_time_1e10_W_per_m_K2_s": {"300 K": 32, "600 K": 57, "900 K": 72}, "doping_at_that_power_factor_per_cm3": {"300 K": 5e+20, "600 K": 9e+20, "900 K": 1e+21}, "seebeck_coefficient_at_that_power_factor_microvolt_per_K": {"300 K": 159, "600 K": 176, "900 K": 195}, "gap_of_these_bands_eV": 1.13}, "structure": {"cell": {"a": 5.021, "c": 14.531}, "sites": [["Zn", "4a", 0.1969, 0.1969, 0], ["P", "8b", 0.0122, 0.8988, 0.1251], ["P", "8b", 0.0748, 0.6813, 0.799]], "relaxed_in": "r²SCAN", "starting_structure": "a calculated one from the Materials Project"}, "ground_state": {"method": "r²SCAN", "program": "dft", "energy_above_hull_meV_per_atom": null, "magnetic_order": "none"}, "notes_on_the_results": {"notes": ["The undoped crystal's own electrons and holes change the coefficient by 10 μV/K or more up to 10¹⁸ per cm³ at 900 K, and the second set's often at heavier doping and lower temperature too. Those values hang on the gap, and on giving electrons and holes the same relaxation time. r²SCAN usually makes a gap too narrow. HSE06 gives these bands a gap of 1.55 eV.", "The bands have a gap of 1.13 eV, against a gap of 1.14 eV without spin–orbit coupling.", "The sums count the calculated bands' states within 1.2 eV of the band edges, with BoltzTraP2's limit on the Fermi function's argument (fd._FD_XMAX) set to 60. For the second set, our script finds the mean squared velocity at each energy in bins of 0.005 meV, on up to eight randomly shifted k-meshes.", "BoltzTraP2 interpolated the bands from 877 k-points that symmetry leaves distinct, and misses further points near the edges by about 1 meV. The crystal's lattice planes lie up to 14.5 Å apart, so each k-point near a band edge was put on a line of 16 across the zone, at right angles to those planes. As a check, the sums were repeated with lines of half as many, and with a Fourier series that is smoother from one line to the next, each time with other random shifts. That changes the given tables of Seebeck coefficients and conductivities by 3% or less, with a coefficient's size taken as at least 86 μV/K and at most 500.", "The undoped values hang on the gap, and the coefficient above all on the assumption that electrons and holes have the same relaxation time. At 600 and 900 K the two sets disagree even in its sign, so the bands alone don't settle it. At 600 K they hold only for a perfect crystal, since a real one's defects can outnumber so few carriers. At 300 K so few carriers cross the gap that they aren't given.", "The highest power factor is sought among the dopings of 10¹⁷ to 10²¹ per cm³ that give the coefficient the carriers' own sign, and leave the Fermi level within 0.5 eV of the gap. At 900 K it is still rising at one of those limits."]}, "run_times": {"this_property": ["r²SCAN+SOC single point with band energies, 7 runs (20 atoms, 32 k-points): from 35 s (bands at 24 k-points) to 7.7 min (bands at 209 k-points) on 16 vCPUs, summing to 27 min.", "BoltzTraP2, band interpolation and Boltzmann transport, 3 runs (20 atoms, 36 bands): from 43 s (489 irreducible k-points) to 50 s (877 irreducible k-points) on 4 vCPUs (AMD EPYC), summing to 2.4 min.", "Together these used 7.3 vCPU-hours."]}}